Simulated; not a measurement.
{"formula": "Ba4CrSn3O12", "space_group": "Im-3m", "property": "refractive index and optical absorption", "method": {"name": "r²SCAN+U by independent particles, moved to HSE06's gap, without excitons, local fields, phonons or spin–orbit coupling", "program": "dft", "known_error": "We have no test on magnets, and in our tests on 54 other crystals with direct gaps over 1.2 eV, it missed the refractive index measured below the gap by 3% on average."}, "notes": ["The onsets share the error of HSE06's gap. In our tests on 44 magnetic insulators of 3d metals, HSE06 missed the measured gap, mostly an edge of absorption, by 0.7 eV on average, and was usually too wide.", "The remaining notes are on the crystal's structure and ground state.", "r²SCAN+U can choose the wrong magnetic order, or give one to a crystal that really has none."], "caution": "Some of these results are doubtful; see the notes after them.", "values": {"refractive_index_at_long_wavelengths": 2.07, "electronic_permittivity": 4.29, "refractive_index_at_589_nm": 2.15, "abbe_number": null, "onset_of_direct_absorption_at_1_per_μm_eV": 2.51, "onset_above_band_gap_eV": 0.2, "onset_of_direct_absorption_at_10_per_μm_eV": 3.01, "direct_absorption_at_589_nm_per_μm": 0, "efficiency_of_an_ideal_solar_cell_0.5_μm_thick_by_direct_absorption_percent": 8.0}, "structure": {"cell": {"a": 8.162}, "sites": [["Ba", "8c", 0.25, 0.25, 0.25], ["Cr", "2a", 0, 0, 0], ["Sn", "6b", 0, 0.5, 0.5], ["O", "12d", 0.25, 0, 0.5], ["O", "12e", 0.2418, 0, 0]], "relaxed_in": "r²SCAN+U (U = 1 eV on Cr)", "starting_structure": "a calculated one from the Alexandria database"}, "ground_state": {"method": "r²SCAN+U", "program": "dft", "energy_above_hull_meV_per_atom": 47, "magnetic_order": "ferromagnetic", "kind_of_order_is_decided_in_this_method": false}, "notes_on_the_results": {"notes": ["Every transition is moved up by 1.65 eV, which makes the least direct gap 2.44 eV, as in HSE06. The band gap in HSE06 is 2.31 eV, and without phonons nothing is absorbed between the two. The calculated cell is nearly 4 copies of a smaller one, whose bands it folds together, so the least direct gap here may be an indirect gap of that smaller cell.", "The transition across r²SCAN+U's least direct gap, at N in this cell's folded zone, is forbidden or nearly so: its Kane energy 2|p|²/m is under 0.01 eV. No transition at that point up to 3.0 eV higher has a mean Kane energy of 1 eV.", "The polarisations' onsets lie close together: their spread, from where one reaches 1 per μm to where all do, is 0.03 eV.", "Up to 9 eV, the mean ε₂, smoothed by 0.1 eV, has 5 peaks, of which the lowest in energy and the most prominent are 1.1 at 3.1 eV, 1.3 at 3.5 eV, 3.7 at 5.4 eV and 3.8 at 6.2 eV.", "The mean index rises by 0.1037 from 656 to 486 nm, for an Abbe number of 11.1, which doesn't count, since the crystal absorbs at or near those wavelengths.", "Sunlight (AM1.5G) offers 8.8 mA/cm² above the band gap of 2.31 eV, of which a film 500 nm thick on a mirror, with no reflection at its front, absorbs 4.4 by direct transitions. With only the radiative loss of a perfect absorber with that gap, a film's efficiency would be 8.0%. That is as uncertain as the absorption near the edge.", "The shift exceeds the gap that it corrects, so the strength of the absorption near the edge is uncertain. Where that absorption is strong, the index is uncertain too, even at long wavelengths. In a magnet one shift for all transitions is crude, and those within an ion's own shell, which colour many such crystals, are missing. Its magnetic order, with its orbitals, has less symmetry than the given structure, and so adds to any difference between polarisations. Domains, or warmth, would average that part out.", "The order of its spins splits polarisations that the given structure makes alike, so the spread of the onsets is unsure, and the birefringence may owe something to that order.", "The remaining notes are on the crystal's structure and ground state.", "The magnetic order is undecided, since the lowest states are too close to rank with confidence. The spins lie 7.1 Å or more apart and hardly couple, so they would be paramagnetic at all but the lowest temperatures.", "The gap depends on the order: in r²SCAN+U and on the same k-points, another state, with opposed spins and no net moment, has a gap that is 0.21 eV wider.", "In our tests on oxides of tetravalent or pentavalent Cr, so narrow a gap in r²SCAN with a U was typically a quarter of HSE06's. So it may be several times too narrow, though the only one that we could set against measurement was too wide."]}, "run_times": {"this_property": ["HSE06 single point with band energies (20 atoms, 3×3×3 k-mesh, bands at 4 k-points, spin-polarised): 68 s on 16 vCPUs (AMD EPYC).", "r²SCAN+U single point with independent-particle optics (20 atoms, 6×6×6 k-mesh, 169 bands, k·p interpolation between the k-points, spin-polarised): 62 s on 16 vCPUs (AMD EPYC).", "r²SCAN+U single point with independent-particle optics (20 atoms, 6×6×6 k-mesh, 1 k-point for the optics, 51 empty bands, spin-polarised): 41 s on 16 vCPUs (AMD EPYC).", "Together these used 46 vCPU-minutes."]}}